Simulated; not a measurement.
{"series": "Scattering at the faces of Cu (fcc), with one adsorbed F in the cell", "what_changes": "the face", "about": "These values are gathered from the members' own records, and the series may have further members that aren't given here. A pair of members is compared in the methods that have both. The methods disagree on it if two put it in opposite orders, each by more than any stated margin, and it's otherwise too close to tell if one is within that margin. Signs are counted likewise. A percentage is null where the mean size is within the margin. Agreement between methods doesn't show that they're right.", "quantities": [{"quantity": "the defect's cross-section, in Å²", "methods_and_checks": ["Plane-wave PAW DFT in the DFT code gave the probabilities with which the face reflects each Bloch state at the Fermi level of a half-infinite crystal into each other one. Boltzmann's equation then gave what that costs a current along the face, with the crystal's own band velocities and one mean free path for all states. Nothing is fitted. Structures were relaxed in r²SCAN (with rVV10 under a sheet), in cells about 1 nm wide, but for steps and ordered layers. A learned potential first relaxed any defects and roughness, and annealed or melted any cover that was laid at random, which may have ordered. All methods share those structures. Faces and their endings were chosen by their geometry, and not by their energies. drift_lost is 0 for a face that keeps every electron's velocity along it, and 1 for a diffuse one, and it passes 1 where electrons are turned back. One minus it is the specularity that gives a thick film the same resistivity under Fuchs' boundary condition on this crystal's own Fermi surface. That isn't the one that the free-electron formula would fit, nor the share that keeps its wavevector. The added resistivity times the thickness is for one such face on a film that is much thicker than the mean free path, and doesn't depend on that path. Both are means over the current's directions in the face, unless one is named. A point defect's cross-section is the rise in drift_lost over the flat bare face's, times the area for each defect. The atoms are frozen. Left out are roughness on scales beyond the cell, any conduction by surface states or by a covering layer itself, collisions while an electron lingers at the face, and a thin film's own quantised bands. This method missed its lab check. The main method differed from 14 measured rises in resistivity of thin single-crystal films, of 6 elemental metals, by a factor of 1.8 on average (all too low), with a guessed roughness or cover and the other face diffuse. In the one magnet it was over fourfold too low. It differed from 12 measured effects of covering or roughening a face by a factor of 2.0 on average, and on differences between one metal's covers did hardly better than predicting none. Nearly all of those measurements are from one laboratory. No compound has a firm check. Earlier calculations of scattering at faces missed too. For adsorbates in eight small cells, a cutoff of 570 eV, a thicker slab and a denser self-consistent mesh each moved drift_lost by at most 1.5%, four times the summed k-points by at most 3% (but one bare face's by 7%), and a deeper and finer relaxation by at most 6%. Cells 1.5 times as wide moved it by at most 3% for four rough faces and by +13% for an oxidised one, and raised four lone adsorbates' cross-sections by 0 to 23%. A smearing of 0.2 eV can itself change a face's reflections. Quantum wave packets, in tight-binding models fitted to DFT, were run on wide unrelaxed films 4 to 10 nm thick, with a lifetime of 15 fs. Their rise over the bulk's resistivity was the following multiple of this model's for the same finite film: 1.07 to 1.4 for rough Cu(111) and Cu(100), 1.4 to 1.6 for rough Rh(111), 1.6 to 2.4 for rough Mo(100), 0.8 to 0.9 for flat Cu(111), 1.2 to 1.3 for flat Rh(111), and 1.6 to 1.9 for flat Mo(100). On flat Cu(100) they gave a rise of 2 to 4%, where this model gives under 0.5%."], "members": [{"member": "Cu(111)", "note": "It has one in each 89 Å².", "r²SCAN": 10.0, "PBEsol": 9.9, "LAK": 10.0}, {"member": "Cu(100)", "note": "It has one in each 102 Å².", "r²SCAN": 16.0, "PBEsol": 15.7, "LAK": 16.4}, {"member": "Cu(110)", "note": "It has one in each 108 Å².", "r²SCAN": 8.8, "PBEsol": 8.6, "LAK": 9.0}], "agreement": {"margin": 1.5, "all methods": {"on_each_member's_sign": {"agree": 3, "disagree": 0}, "on_each_pair's_order": {"agree": 2, "disagree": 0, "too_close_to_tell": 1}}, "PBEsol against r²SCAN": {"on_each_member's_sign": {"agree": 3, "disagree": 0}, "on_each_pair's_order": {"agree": 2, "disagree": 0, "too_close_to_tell": 1}, "mean_difference": -0.2, "mean_absolute_difference_as_percent_of_the_mean_size": 1.7, "mean_absolute_difference_in_changes_between_members_as_percent_of_their_mean_size": 2.8}, "LAK against r²SCAN": {"on_each_member's_sign": {"agree": 3, "disagree": 0}, "on_each_pair's_order": {"agree": 2, "disagree": 0, "too_close_to_tell": 1}, "mean_difference": 0.2, "mean_absolute_difference_as_percent_of_the_mean_size": 1.7, "mean_absolute_difference_in_changes_between_members_as_percent_of_their_mean_size": 5.6}}}, {"quantity": "the rise in resistivity times thickness for one defect on each nm², in µΩ cm nm", "methods_and_checks": ["Plane-wave PAW DFT in the DFT code gave the probabilities with which the face reflects each Bloch state at the Fermi level of a half-infinite crystal into each other one. Boltzmann's equation then gave what that costs a current along the face, with the crystal's own band velocities and one mean free path for all states. Nothing is fitted. Structures were relaxed in r²SCAN (with rVV10 under a sheet), in cells about 1 nm wide, but for steps and ordered layers. A learned potential first relaxed any defects and roughness, and annealed or melted any cover that was laid at random, which may have ordered. All methods share those structures. Faces and their endings were chosen by their geometry, and not by their energies. drift_lost is 0 for a face that keeps every electron's velocity along it, and 1 for a diffuse one, and it passes 1 where electrons are turned back. One minus it is the specularity that gives a thick film the same resistivity under Fuchs' boundary condition on this crystal's own Fermi surface. That isn't the one that the free-electron formula would fit, nor the share that keeps its wavevector. The added resistivity times the thickness is for one such face on a film that is much thicker than the mean free path, and doesn't depend on that path. Both are means over the current's directions in the face, unless one is named. A point defect's cross-section is the rise in drift_lost over the flat bare face's, times the area for each defect. The atoms are frozen. Left out are roughness on scales beyond the cell, any conduction by surface states or by a covering layer itself, collisions while an electron lingers at the face, and a thin film's own quantised bands. This method missed its lab check. The main method differed from 14 measured rises in resistivity of thin single-crystal films, of 6 elemental metals, by a factor of 1.8 on average (all too low), with a guessed roughness or cover and the other face diffuse. In the one magnet it was over fourfold too low. It differed from 12 measured effects of covering or roughening a face by a factor of 2.0 on average, and on differences between one metal's covers did hardly better than predicting none. Nearly all of those measurements are from one laboratory. No compound has a firm check. Earlier calculations of scattering at faces missed too. For adsorbates in eight small cells, a cutoff of 570 eV, a thicker slab and a denser self-consistent mesh each moved drift_lost by at most 1.5%, four times the summed k-points by at most 3% (but one bare face's by 7%), and a deeper and finer relaxation by at most 6%. Cells 1.5 times as wide moved it by at most 3% for four rough faces and by +13% for an oxidised one, and raised four lone adsorbates' cross-sections by 0 to 23%. A smearing of 0.2 eV can itself change a face's reflections. Quantum wave packets, in tight-binding models fitted to DFT, were run on wide unrelaxed films 4 to 10 nm thick, with a lifetime of 15 fs. Their rise over the bulk's resistivity was the following multiple of this model's for the same finite film: 1.07 to 1.4 for rough Cu(111) and Cu(100), 1.4 to 1.6 for rough Rh(111), 1.6 to 2.4 for rough Mo(100), 0.8 to 0.9 for flat Cu(111), 1.2 to 1.3 for flat Rh(111), and 1.6 to 1.9 for flat Mo(100). On flat Cu(100) they gave a rise of 2 to 4%, where this model gives under 0.5%."], "members": [{"member": "Cu(111)", "note": "It has one in each 89 Å².", "r²SCAN": 1.17, "PBEsol": 1.14, "LAK": 1.17}, {"member": "Cu(100)", "note": "It has one in each 102 Å².", "r²SCAN": 1.82, "PBEsol": 1.81, "LAK": 1.87}, {"member": "Cu(110)", "note": "It has one in each 108 Å².", "r²SCAN": 1.16, "PBEsol": 1.13, "LAK": 1.19}], "agreement": {"margin": 0.2, "all methods": {"on_each_member's_sign": {"agree": 3, "disagree": 0}, "on_each_pair's_order": {"agree": 2, "disagree": 0, "too_close_to_tell": 1}}, "PBEsol against r²SCAN": {"on_each_member's_sign": {"agree": 3, "disagree": 0}, "on_each_pair's_order": {"agree": 2, "disagree": 0, "too_close_to_tell": 1}, "mean_difference": -0.0233, "mean_absolute_difference_as_percent_of_the_mean_size": 1.7, "mean_absolute_difference_in_changes_between_members_as_percent_of_their_mean_size": 3.0}, "LAK against r²SCAN": {"on_each_member's_sign": {"agree": 3, "disagree": 0}, "on_each_pair's_order": {"agree": 2, "disagree": 0, "too_close_to_tell": 1}, "mean_difference": 0.0267, "mean_absolute_difference_as_percent_of_the_mean_size": 1.9, "mean_absolute_difference_in_changes_between_members_as_percent_of_their_mean_size": 7.6}}}]}